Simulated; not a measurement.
{"formula": "Sc3Se2S", "space_group": "Immm", "property": "phonon spectrum", "method": {"name": "harmonic phonons by finite displacements in r²SCAN", "program": "Our DFT code for the forces and phonopy 4.13 for the interpolation, with our own scripts for the force constants and sums", "known_error": "In our tests of r²SCAN, 11 of 136 crystals with a measured structure had an imaginary mode, and in 7 crystals whose lowest mode was at 20i to 73i cm⁻¹, VASP's lay within 9 cm⁻¹ of it."}, "notes": ["The force constants are from frozen waves at 12 distinct wavevectors, on a superlattice that is at least 10 Å across.", "The electrons are smeared by 0.15 eV, which weakens any anomaly that comes from the Fermi surface.", "The zone's boundary is listed only where a wave doubles the cell.", "In a metal an imaginary mode can depend on the functional: in our test on a compound without moments, one of about 70i cm⁻¹ in r²SCAN was a real 75 in PBEsol.", "The k-points can move a metal's low modes far: in our tests a denser mesh raised one by half in one metal, and made a large imaginary one real in another.", "The dispersion's lines are in the reciprocal axes of the conventional cell, and run from Γ up to the wave that doubles the primitive cell. A point with * is interpolated, which is least sure for the lowest branches, and can make a real mode imaginary.", "A negative frequency is an imaginary one.", "Wavevectors q are in the reciprocal axes of the conventional cell."], "caution": "Some of these results are doubtful; see the notes after them.", "structure": {"cell": {"a": 3.806, "b": 5.341, "c": 11.526}, "sites": [["Sc", "2a", 0, 0, 0], ["Sc", "4i", 0, 0, 0.3548], ["Se", "4j", 0.5, 0, 0.1719], ["S", "2d", 0.5, 0, 0.5]], "relaxed_in": "r²SCAN", "starting_structure": "a calculated one from the Alexandria database"}, "values": {"has_imaginary_modes": true, "most_imaginary_frequency_cm-1": -122, "most_imaginary_at": "q = (1/2, 1/2, 1/2)", "highest_frequency_cm-1": 367, "optical_frequencies_at_gamma_cm-1": [97, 108, 133, 140, 157, 163, 188, 200, 206, 218, 253, 258, 294, 340, 366], "frequencies_at_zone_boundary_cm-1": {"q = (1/2, 1/2, 0)": [-119, 103, 114, 124, 130, 147, 156, 166, 166, 173, 192, 200, 201, 216, 221, 256, 347, 361], "q = (0, 0, 1)": [73, 77, 95, 98, 104, 107, 124, 136, 150, 194, 204, 208, 220, 257, 259, 298, 342, 364], "q = (1/2, 0, 1/2)": [84, 92, 93, 104, 115, 115, 125, 143, 154, 169, 197, 214, 217, 258, 260, 283, 350, 359], "q = (0, 1/2, 1/2)": [92, 93, 101, 107, 115, 156, 160, 180, 186, 198, 200, 201, 208, 219, 225, 264, 342, 366]}, "dispersion_cm-1": {"(ζ, 0, 0)": {"ζ = 0": [0, 0, 0, 97, 108, 133, 140, 157, 163, 188, 200, 206, 218, 253, 257, 294, 340, 366], "ζ = 1/4*": [57, 86, 98, 105, 106, 117, 120, 149, 159, 183, 185, 214, 219, 255, 259, 290, 346, 362], "ζ = 1/2": [83, 94, 97, 101, 114, 122, 128, 131, 157, 183, 183, 216, 218, 258, 260, 283, 350, 359], "ζ = 3/4*": [80, 81, 83, 89, 108, 125, 132, 155, 161, 179, 190, 215, 216, 258, 259, 288, 347, 362], "ζ = 1": [73, 77, 95, 98, 104, 107, 124, 136, 150, 194, 204, 208, 220, 257, 259, 298, 342, 364]}, "(0, ζ, 0)": {"ζ = 0": [0, 0, 0, 97, 108, 133, 140, 157, 163, 188, 200, 206, 218, 253, 257, 294, 340, 366], "ζ = 1/4*": [43, 44, 95, 120, 127, 131, 139, 159, 160, 192, 202, 210, 220, 238, 244, 279, 341, 366], "ζ = 1/2": [75, 79, 115, 123, 135, 135, 150, 180, 195, 198, 199, 206, 210, 214, 223, 264, 342, 366], "ζ = 3/4*": [91, 96, 104, 111, 111, 119, 128, 154, 155, 197, 204, 211, 220, 242, 244, 281, 342, 365], "ζ = 1": [73, 77, 95, 98, 104, 107, 124, 136, 150, 194, 204, 208, 220, 257, 259, 298, 342, 364]}, "(0, 0, ζ)": {"ζ = 0": [0, 0, 0, 97, 108, 133, 140, 157, 163, 188, 200, 206, 218, 253, 257, 294, 340, 366], "ζ = 1/4*": [21, 30, 40, 96, 107, 121, 144, 152, 173, 181, 199, 209, 220, 253, 258, 294, 340, 366], "ζ = 1/2": [41, 59, 78, 92, 103, 109, 127, 157, 175, 177, 199, 212, 222, 255, 259, 295, 341, 365], "ζ = 3/4*": [59, 86, 86, 99, 99, 111, 114, 139, 166, 187, 202, 211, 222, 256, 259, 297, 342, 364], "ζ = 1": [73, 77, 95, 98, 104, 107, 124, 136, 150, 194, 204, 208, 220, 257, 259, 298, 342, 364]}}, "density_of_states": {"bin_width_cm-1": 20, "percent_of_modes": [0, 0, 1, 3, 8, 13, 9, 10, 7, 9, 13, 5, 6, 3, 2, 0, 0, 6, 5], "percent_imaginary": 0.9}, "mean_frequency_cm-1": null, "zero_point_energy_meV_per_atom": null, "vibrational_entropy_J_per_K_mol_atoms": null, "isochoric_heat_capacity_J_per_K_mol_atoms": null}, "ground_state": {"method": "r²SCAN", "program": "our DFT code", "energy_above_hull_meV_per_atom": 47, "magnetic_order": "none"}, "notes_on_the_results": {"notes": ["The imaginary modes weren't calculated again with more k-points, although too few can make one where the bands are steep.", "There are imaginary modes at 2 of the 12 wavevectors that were calculated. The lowest calculated mode is 122i cm⁻¹ at q = (1/2, 1/2, 1/2). It has 99% of its kinetic energy on Sc. Sc moves furthest. So the crystal, as calculated, would distort at 0 K, unless zero-point motion prevents it. Heat can make such a structure stable, which harmonic phonons can't show.", "The sums over the modes don't count as values, since they need every mode to be real. With every imaginary mode, which is 0.9% of all, taken as a real one of the same size, the sums over the zone give a mean frequency of 186 cm⁻¹, a zero-point energy of 34.6 meV per atom, and at 298 K an entropy of 31.2 and a heat capacity of 23.1 J/(K·mol of atoms). The lowest gap in the spectrum runs from 298 to 340 cm⁻¹."]}, "run_times": {"this_property": ["Our DFT code, r²SCAN single point (6 atoms, 1,024 k-points): 24 s on 4 vCPUs (Intel Xeon).", "Our DFT code, r²SCAN single point, 65 runs: from 14 s (6 atoms, 1,024 k-points) to 3.3 min (24 atoms, 256 k-points) on 16 vCPUs, summing to 86 min.", "phonopy, phonon spectrum and thermal properties from given force constants (6 atoms): 2 s on 4 vCPUs (AMD EPYC).", "phonopy, phonon density of states from given force constants (6 atoms): 2 s on 4 vCPUs (AMD EPYC).", "phonopy, phonon dispersion from given force constants (6 atoms): 1 s on 4 vCPUs (AMD EPYC).", "Together these used 23 vCPU-hours."]}}